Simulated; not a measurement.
{"formula": "RbCrP2Se7", "space_group": "C2", "property": "effective masses", "method": {"name": "r²SCAN+rVV10 without spin–orbit coupling or phonons, as the bare bands' conductivity masses, averaged over each edge's carriers at 300 K", "program": "The DFT code and BoltzTraP2 26.3.1", "known_error": "We have no test on magnets, whose masses depend strongly on the functional."}, "notes": ["A carrier's mass is the harmonic mean over directions.", "The distance to the next band is the least at one k-point, among the states within 0.1 eV of the edge.", "The moments are held in their order, which a real crystal may have lost at 300 K. Another order, even of nearly the same energy, can halve or double a heavy mass.", "The remaining notes are on the crystal's structure and ground state.", "Without a U, the gap in r²SCAN+rVV10 of a compound with moments on an open d shell can be several times too narrow.", "r²SCAN+rVV10 can choose the wrong magnetic order, or give one to a crystal that really has none."], "caution": "Some of these results are doubtful; see the notes after them.", "structure": {"cell": {"a": 9.077, "b": 10.104, "c": 6.674, "beta": 97.85}, "sites": [["Rb", "2a", 0, 0, 0], ["Cr", "2b", 0, 0.5875, 0.5], ["P", "4c", 0.2021, 0.2398, 0.5774], ["Se", "2b", 0, 0.1027, 0.5], ["Se", "4c", 0.1453, 0.4181, 0.7333], ["Se", "4c", 0.1558, 0.6111, 0.2146], ["Se", "4c", 0.1786, 0.7582, 0.6843]], "relaxed_in": "r²SCAN+rVV10", "starting_structure": "a calculated one from the Open Quantum Materials Database"}, "values": {"electron_mass_mₑ": 1.4, "electron_masses_by_direction_mₑ": {"at 7° from the normal to the bc plane": 0.82, "along b": 1.3, "at 7° from c": 4.2}, "electron_density_of_states_mass_mₑ": 1.9, "effective_density_of_conduction_states_at_300_K_per_cm3": 6.6e+19, "distance_to_the_next_conduction_band_of_its_spin_eV": 0.02, "hole_mass_mₑ": 2.6, "hole_masses_by_direction_mₑ": {"at 2° from [101]": 0.99, "at 19° from [10−1]": 7.9, "along b": 47}, "hole_density_of_states_mass_mₑ": 4.1, "effective_density_of_valence_states_at_300_K_per_cm3": 2.1e+20, "distance_to_the_next_valence_band_of_its_spin_eV": 0.04}, "ground_state": {"method": "r²SCAN+rVV10", "program": "dft", "energy_above_hull_meV_per_atom": 0, "magnetic_order": "antiferromagnetic"}, "notes_on_the_results": {"notes": ["HSE06 puts a band edge in another valley, so the masses may differ from these.", "The magnetic cell is twice as large as the crystal's primitive cell. That folds the bands, so the next band can be the same one, brought from another wavevector."]}, "run_times": {"this_property": ["r²SCAN+rVV10 single point with band energies, 6 runs (22 atoms, 64 k-points, spin-polarised): from 86 s (bands at 32 k-points) to 6.2 min (bands at 265 k-points) on 16 vCPUs, summing to 19 min.", "BoltzTraP2, band interpolation and Boltzmann transport (22 atoms, 20 bands, 607 irreducible k-points): 18 s on 4 vCPUs (Intel Xeon).", "Together these used 5.0 vCPU-hours."]}}